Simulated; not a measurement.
{"formula": "ThRhSi3", "space_group": "I4mm", "property": "surface energy and work function", "of": {"face": "(1 0 1)", "terminations": ["Th, with Si at 0.92 Å beneath it as cut", "Si, with Si at 0.57 Å and Rh at 1.53 Å beneath it as cut"]}, "method": {"name": "r²SCAN on a slab", "program": "dft", "known_error": "In our r²SCAN tests, work functions were 0.2 eV too low on average and up to 0.7 (37 faces of 16 crystals), and five elements' mean surface energies within 21% of measurement; compounds' are untested."}, "notes": ["The surface stress is rough: in our test on one face of a metal, it went from 0.8 to 1.9 N/m with the mesh and the thickness.", "The cut breaks 26.7 Th–Si (3.12 to 3.33 Å), 8.9 Th–Rh (3.37 Å), 4.4 Rh–Si (2.37 Å) and 4.4 Si–Si (2.56 Å) bonds per nm², for the two new faces together.", "The slab's two sides differ, so its energy and stress are their means, and any pair of numbers is in the order of the terminations.", "The slab is bare and stoichiometric. A learned potential (PET-OMat) chose its cut and starting positions, from which r²SCAN relaxed it, with its middle held. A reconstruction may have been missed, and no other thickness was tried.", "The values leave out spin–orbit coupling."], "structure": {"cell": {"a": 4.262, "c": 9.665}, "sites": [["Th", "2a", 0, 0, 0], ["Rh", "2a", 0, 0, 0.3439], ["Si", "2a", 0, 0, 0.5894], ["Si", "4b", 0, 0.5, 0.2357]], "relaxed_in": "r²SCAN", "starting_structure": "a calculated one from the Materials Project", "slab": {"atoms": 20, "thickness_A": 15.6, "surface_cell": {"a": 4.26, "b": 5.7, "gamma": 112.0}}}, "values": {"mean_surface_energy_J_per_m2": 1.6, "work_function_eV": [2.43, 4.89], "mean_tensile_surface_stress_averaged_over_directions_N_per_m": 1.1, "outer_atoms_move_out_from_slab_middle_A": [{"Th": -0.34}, {"Si": -0.13}]}, "ground_state": {"method": "r²SCAN", "program": "dft", "energy_above_hull_meV_per_atom": 0, "magnetic_order": "none"}, "notes_on_the_results": {"notes": ["Another cut of this face gives 1.58 J/m², as the mean of its two sides."]}, "run_times": {"this_property": ["The learned potential PET-OMat, first guess at the structure, which DFT may not use (5 atoms): 6 s on 4 vCPUs (Intel Xeon).", "The learned potential PET-OMat, screening and relaxations of candidate slabs, 3 runs (at most 112 atoms): from 39 s (1 face) to 2.9 min (12 faces) on 16 vCPUs (AMD EPYC), summing to 4.5 min.", "r²SCAN relaxation in a fixed cell, 4 runs (cell with vacuum): from 18 s (15 atoms, 81 k-points, 5 steps) to 81 s (40 atoms, 36 k-points, 7 steps) on 16 vCPUs (AMD EPYC), summing to 3.0 min.", "r²SCAN single point, 5 runs: from 23 s (5 atoms, 2,418 k-points) to 77 s (40 atoms, 78 k-points, cell with vacuum) on 16 vCPUs (AMD EPYC), summing to 3.7 min.", "r²SCAN single point, 3 runs: from 45 s (15 atoms, 169 k-points, cell with vacuum) to 64 s (5 atoms, 2,873 k-points) on 4 vCPUs (AMD EPYC), summing to 2.8 min.", "Together these used 3.2 vCPU-hours.", "These runs were for 4 cuts of its faces together."]}}